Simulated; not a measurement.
{"formula": "Rb2(SH)I", "space_group": "P2_1/m", "property": "band gap", "method": {"name": "HSE06, without phonons or spin–orbit coupling, but for the values that name the coupling", "program": "dft", "known_error": "In our tests on crystals other than halides to which it gave 4 to 6 eV, HSE06 missed 14 measured band gaps by 0.4 eV on average, nearly always too narrow, and 28 edges of absorption by as much, either way."}, "notes": ["The change that spin–orbit coupling makes to the gap is from HSE06 made self-consistent with it."], "structure": {"cell": {"a": 7.11, "b": 5.168, "c": 9.529, "beta": 99.32}, "sites": [["Rb", "2e", 0.2141, 0.25, 0.3559], ["Rb", "2e", 0.2659, 0.25, 0.9039], ["H", "2e", 0.6348, 0.25, 0.7575], ["S", "2e", 0.7684, 0.25, 0.8751], ["I", "2e", 0.7171, 0.25, 0.3675]], "relaxed_in": "r²SCAN+rVV10", "starting_structure": "a calculated one from the Alexandria database"}, "values": {"band_gap_eV": 4.53, "gap_type": "direct", "valence_top_at": "Γ", "conduction_bottom_at": "Γ", "least_direct_gap_eV": 4.53, "band_gap_with_spin_orbit_eV": 4.43, "least_direct_gap_with_spin_orbit_eV": 4.43}, "ground_state": {"method": "r²SCAN+rVV10", "program": "dft", "energy_above_hull_meV_per_atom": 13, "band_gap_eV": 3.91, "band_gap_with_spin_orbit_eV": 3.84, "magnetic_order": "none"}, "run_times": {"this_property": ["HSE06 single point with band energies (10 atoms, 18 k-points, bands at 6 k-points): 13 s on 16 vCPUs (Intel Xeon).", "HSE06 single point (10 atoms, 12 k-points): 12 s on 16 vCPUs (Intel Xeon).", "HSE06+SOC single point (10 atoms, 12 k-points): 47 s on 16 vCPUs (Intel Xeon).", "Together these used 19 vCPU-minutes."]}}